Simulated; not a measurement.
{"formula": "La3BiPN", "space_group": "P2_1/m", "property": "electric field gradients and quadrupole couplings", "method": {"name": "r²SCAN+rVV10", "program": "dft", "known_error": "In our tests on 74 crystals, 83 quadrupole couplings of various elements lay typically 10% from the measured ones, and within 25% four times in five, though small ones can be far off."}, "notes": ["The gradients are for atoms at rest. Vzz is the tensor's principal value of largest size. A coupling is the size of eQVzz/h, for the isotope's tabulated quadrupole moment Q (Stone, IAEA, INDC(NDS)-0833, 2021, and for Bi arXiv:2503.19488). A site's number counts its element's sites in the structure's order. The gradients are calculated with harder PAW data than usual, which can change the gradients at elements other than Bi by about a tenth.", "Spin–orbit coupling is left out, which can move the gradients at and beside Bi. In our tests it moved some heavy elements' by next to nothing, and Bi's in Bi₂Se₃ by over half."], "caution": "Some of these results are doubtful; see the notes after them.", "structure": {"cell": {"a": 9.009, "b": 4.375, "c": 9.627, "beta": 104.38}, "sites": [["La", "2e", 0.059, 0.25, 0.3364], ["La", "2e", 0.3349, 0.25, 0.9742], ["La", "2e", 0.6038, 0.25, 0.3409], ["Bi", "2e", 0.6978, 0.25, 0.7343], ["P", "2e", 0.159, 0.25, 0.6423], ["N", "2e", 0.5893, 0.25, 0.1055]], "relaxed_in": "r²SCAN+rVV10", "starting_structure": "a calculated one from the Alexandria database"}, "values": {"sites": {"La1": {"Vzz_1e21_V_per_m2": 16.6, "asymmetry": 0.04, "isotope": "139La", "quadrupole_coupling_size_MHz": 82.9, "highest_NQR_line_MHz": 17.8}, "La2": {"Vzz_1e21_V_per_m2": 14.2, "asymmetry": 0.85, "isotope": "139La", "quadrupole_coupling_size_MHz": 70.5, "highest_NQR_line_MHz": 13.9}, "La3": {"Vzz_1e21_V_per_m2": -8.63, "asymmetry": 0.07, "isotope": "139La", "quadrupole_coupling_size_MHz": 43.0, "highest_NQR_line_MHz": 9.21}, "Bi": {"Vzz_1e21_V_per_m2": 26.4, "asymmetry": 0.37, "Vzz_axis": "at 83° to its shortest bond (to La)", "isotope": "209Bi", "quadrupole_coupling_size_MHz": 269, "highest_NQR_line_MHz": 44.4}, "P": {"Vzz_1e21_V_per_m2": 0.64, "asymmetry": 0.03}, "N": {"Vzz_1e21_V_per_m2": -1.36, "asymmetry": 0.24, "isotope": "14N", "quadrupole_coupling_size_MHz": 0.674, "highest_NQR_line_MHz": 0.546}}}, "ground_state": {"method": "r²SCAN+rVV10", "program": "dft", "energy_above_hull_meV_per_atom": 110, "magnetic_order": "none"}, "notes_on_the_results": {"notes": ["By Löwdin's projections, Bi's p orbital along the axis of Vzz holds 1.35 electrons, and the two across it 1.31 each on average. These counts move charge from anions to cations, so they compare only between sites with like neighbours, and to about 0.03 electron. In our tests an imbalance of under 0.2 electron followed the gradient poorly.", "At La1, La2, La3, P and N, a coarser mesh of k-points may change the gradient by up to a quarter, or by 0.04 × 10²¹ V/m² where it is small.", "Where the asymmetry is near 1, Vzz's sign and axis say little.", "The remaining notes are on the crystal's structure and ground state.", "The ground state's bands, in r²SCAN+rVV10, touch or overlap only slightly, and that functional can close a real gap."]}, "run_times": {"this_property": ["r²SCAN+rVV10 single point with electric field gradients, 2 runs (12 atoms, 800 eV cutoff): 35 s (240 k-points) and 71 s (540 k-points) on 16 vCPUs (AMD EPYC).", "r²SCAN+rVV10 single point (12 atoms, 240 k-points): 22 s on 16 vCPUs (AMD EPYC).", "Together these used 34 vCPU-minutes."]}}